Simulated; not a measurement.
{"formula": "AgSe5", "space_group": "Cc", "property": "relaxed structure and formation energy", "method": {"name": "r²SCAN+rVV10", "program": "dft", "known_error": "On crystals of molecules or chains in our tests, it missed measured formation enthalpies by 0.07 eV per atom and volumes by 3% on average. Its competing phases and elements may have used any of our builds. Put on one zero, their energies agreed within 0.13 meV per atom in nine of ten, but about one magnetic run in fifty ended in another state."}, "notes": ["A learned potential took the relaxation's first steps, and DFT finished it. No distortion of lower symmetry was looked for, except any that an order of spins or orbitals brings, so the crystal may be unstable against one.", "The hull is built from a list of measured and predicted phases of these elements, in the same method. Most of those were relaxed by a learned potential and then loosely by DFT, which in a few left the potential's cell as it was.", "In our tests the cohesive energies of 22 transition metals missed by 0.4 eV per atom on average, and a compound carries its elements' errors in proportion.", "The states at the Fermi level are averaged over about 0.1 eV.", "A label such as Se1 counts that element's sites, in the structure's order.", "The formation energy is relative to fcc Ag and trigonal Se."], "values": {"formation_energy_eV_per_atom": 0.094, "energy_above_hull_meV_per_atom": 138, "cohesive_energy_eV_per_atom": 2.69, "band_gap_eV": 0.0, "states_at_fermi_level_per_eV_per_atom": 0.37, "unenhanced_sommerfeld_coefficient_mJ_per_K2_per_mol_of_atoms": 0.88, "density_g_per_cm3": 5.01, "volume_Å3_per_atom": 27.77, "magnetic_order": "none", "dimensions_of_bonding": 1, "is_polar": true, "nearest_neighbours_Å": {"Se–Se": 2.33, "Ag–Se": 2.56}, "neighbours": {"Ag": "4 Se at 2.56 to 2.73 Å and 2 Ag at 3.30 Å [AgSe₄, with angles of 93 to 131°]", "Se1": "2 Se at 2.33 and 2.40 Å (104° apart)", "Se2": "1 Se at 2.36 Å and 2 Ag at 2.56 and 2.58 Å", "Se3": "1 Se at 2.35 Å and 1 Ag at 2.57 Å (Se–Se–Ag 95°)", "Se4": "2 Se at 2.35 and 2.40 Å (107° apart) and 1 Ag at 2.73 Å", "Se5": "2 Se at 2.33 and 2.36 Å (104° apart)"}, "lowest_mixture_of_other_formulas": [{"formula": "AgSe2", "space_group": "Pa-3", "share_of_atoms": 0.5, "formation_energy_eV_per_atom": -0.088, "structure_is_by_analogy": true}, {"formula": "Se", "share_of_atoms": 0.5}], "energy_above_that_mixture_meV_per_atom": 138}, "structure": {"cell": {"a": 6.016, "b": 17.18, "c": 6.482, "beta": 95.77}, "sites": [["Ag", "4a", 0, 0.0188, 0], ["Se", "4a", 0.1634, 0.1973, 0.3678], ["Se", "4a", 0.2121, 0.4464, 0.7539], ["Se", "4a", 0.2618, 0.1326, 0.9354], ["Se", "4a", 0.3105, 0.0947, 0.5943], ["Se", "4a", 0.277, 0.3167, 0.8618]], "relaxed_in": "r²SCAN+rVV10", "before_relaxation": {"source": "a calculated one from the Alexandria database", "space_group": "Cc", "cell": {"a": 6.643, "b": 17.647, "c": 6.525, "beta": 93.76}, "sites": [["Ag", "4a", 0, 0.0185, 0], ["Se", "4a", 0.1502, 0.1944, 0.3713], ["Se", "4a", 0.2356, 0.4455, 0.7652], ["Se", "4a", 0.2489, 0.1289, 0.9378], ["Se", "4a", 0.2876, 0.0942, 0.5904], ["Se", "4a", 0.296, 0.3184, 0.8632]]}}, "notes_on_the_results": {"notes": ["Through its 4 Se, Ag shares corners with 2 Ag (Ag–Se–Ag 80°).", "The strongest bonds, judged by their lengths, form chains, and the shortest contact between those is Se–Se at 3.20 Å.", "Another structure of this formula, one from the Materials Project in space group Cc too, lies 2 meV per atom below the crystal, which counts as a tie, and its volume is about 3% smaller.", "No lower state came from starting with parallel spins."]}, "run_times": {"relaxation_and_ground_state": ["The learned potential PET-MAD, first guess at the structure, which DFT may not use (12 atoms): 14 s on 4 vCPUs (AMD EPYC).", "r²SCAN+rVV10 single point (12 atoms, 36 k-points, spin-polarised): 36 s on 4 vCPUs (AMD EPYC).", "r²SCAN+rVV10 single point, 3 runs (12 atoms, 108 k-points, light settings): from 9 s to 22 s (spin-polarised) on 16 vCPUs (AMD EPYC), summing to 48 s.", "r²SCAN+rVV10 relaxation, 2 runs (12 atoms): 44 s (270 k-points, 2 steps) and 63 s (108 k-points, 11 steps) on 16 vCPUs.", "r²SCAN+rVV10 single point with band energies (12 atoms, 144 k-points, bands at 204 k-points): 35 s on 16 vCPUs (AMD EPYC).", "Together these used 54 vCPU-minutes."]}}